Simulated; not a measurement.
{"formula": "Ca3Co3N5", "space_group": "P-1", "property": "Bader charges", "method": {"name": "r²SCAN, with Bader's analysis of the density", "program": "our DFT code", "known_error": "In our tests on over 100 crystals, our DFT code's and VASP's mean charges of an element differed by 0.01 e in the median, and by about 0.3 e at most, in perchlorates, where our DFT code's match a calculation with all the electrons."}, "notes": ["Sites are numbered by element in the order of the structure's list, and are given only where an element's atoms differ by 0.05 e or more.", "A Bader charge is not an oxidation state: in a salt it's usually smaller, and in an alloy it also counts how the atoms share the space.", "Our own script averages the atoms' charges, and gives any maximum of the density on a bond between two like atoms of a non-metal or metalloid to those atoms.", "Electrons between the atoms, as in an electride, count as an atom's unless the density has a maximum there.", "The remaining notes are on the crystal's structure and ground state.", "r²SCAN can give a metal moments that are too large, or that the real one lacks, and can choose the wrong order."], "caution": "The crystal's structure or ground state is in some doubt; see the notes after the results.", "structure": {"cell": {"a": 5.589, "b": 6.744, "c": 8.273, "alpha": 107.87, "beta": 105.34, "gamma": 94.85}, "sites": [["Ca", "2i", 0.1606, 0.3698, 0.3735], ["Ca", "2i", 0.1547, 0.1689, 0.6992], ["Ca", "2i", 0.3147, 0.9106, 0.1082], ["Co", "2i", 0.1942, 0.4457, 0.0645], ["Co", "2i", 0.3901, 0.6236, 0.7909], ["Co", "2i", 0.4108, 0.8219, 0.4709], ["N", "2i", 0.1232, 0.5589, 0.8766], ["N", "2i", 0.25, 0.0341, 0.4012], ["N", "2i", 0.2588, 0.7205, 0.6052], ["N", "2i", 0.3267, 0.1955, 0.005], ["N", "2i", 0.4427, 0.6127, 0.2783]], "relaxed_in": "r²SCAN", "starting_structure": "a calculated one from the Materials Project"}, "values": {"mean_charges_e": {"Ca": 1.46, "Co": 1.0, "N": -1.48}, "charges_of_unlike_sites_e": {"N1": -1.45, "N2": -1.56, "N3": -1.45, "N4": -1.56, "N5": -1.37}, "mean_basin_volumes_Å3": {"Ca": 12.5, "Co": 10.0, "N": 14.7}}, "ground_state": {"method": "r²SCAN", "program": "our DFT code", "energy_above_hull_meV_per_atom": 56, "magnetic_order": "antiferromagnetic"}, "notes_on_the_results": {"notes": ["The remaining notes are on the crystal's structure and ground state.", "Without a U, r²SCAN may turn an insulating nitride with moments into a metal: in our tests HSE06 opened a gap of over 0.3 eV in 12 of 40 such metals."]}, "run_times": {"this_property": ["Our DFT code, r²SCAN single point with Bader charges (44 atoms, 192 k-points, spin-polarised): 17 min on 16 vCPUs (Intel Xeon)."]}}